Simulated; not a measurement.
{"formula": "CaSnCl6", "space_group": "C2/m", "property": "relaxed structure and formation energy", "method": {"name": "r²SCAN+rVV10", "program": "dft", "known_error": "On layered crystals in our tests, it missed measured formation enthalpies by 0.08 eV per atom and volumes by 1.9% on average. Its competing phases and elements may have used any of our builds. Put on one zero, their energies agreed within 0.13 meV per atom in nine of ten, but about one magnetic run in fifty ended in another state."}, "notes": ["The values with spin–orbit coupling rest on a further run, with no atom moved. All the others leave it out.", "The hull is built from a list of measured and predicted phases of these elements, in the same method. Most of those were relaxed by a learned potential and then loosely by DFT, which in a few left the potential's cell as it was.", "A label such as Cl1 counts that element's sites, in the structure's order.", "The formation energy is relative to fcc Ca, grey Sn and Cl₂ molecules.", "Our list of phases has no other structure of this formula, so none was compared.", "The gap of a halide in r²SCAN+rVV10 is typically 25 to 35% too narrow, by our tests."], "values": {"formation_energy_eV_per_atom": -1.773, "energy_above_hull_meV_per_atom": 20, "cohesive_energy_eV_per_atom": 3.47, "band_gap_eV": 2.93, "gap_is_direct": false, "least_direct_gap_eV": 3.09, "density_g_per_cm3": 2.87, "volume_Å3_per_atom": 26.89, "magnetic_order": "none", "formation_energy_with_spin_orbit_eV_per_atom": -1.77, "band_gap_with_spin_orbit_eV": 2.93, "least_direct_gap_with_spin_orbit_eV": 3.08, "dimensions_of_bonding": 2, "is_polar": false, "nearest_neighbours_Å": {"Sn–Cl": 2.45, "Ca–Cl": 2.71}, "neighbours": {"Ca": "6 Cl (2 at 2.71 and 4 at 2.75 Å) [CaCl₆ octahedron, angles 78 to 102°]", "Sn": "6 Cl at 2.45 Å [SnCl₆ octahedron]", "Cl1": "1 Sn at 2.45 Å and 1 Ca at 2.71 Å", "Cl2": "1 Sn at 2.45 Å and 1 Ca at 2.75 Å"}, "shortest_distances_of_other_pairs_Å": {"Ca–Sn": 3.86}, "lowest_mixture_of_other_formulas": [{"formula": "SnCl4", "space_group": "P2_1/c", "share_of_atoms": 0.625, "formation_energy_eV_per_atom": -1.183, "structure_is_from": "the Materials Project"}, {"formula": "CaCl2", "space_group": "Pbca", "share_of_atoms": 0.375, "formation_energy_eV_per_atom": -2.808, "structure_is_by_analogy": true}], "energy_above_that_mixture_meV_per_atom": 20}, "structure": {"cell": {"a": 6.5, "b": 10.796, "c": 6.391, "beta": 106.38}, "sites": [["Ca", "2a", 0, 0, 0], ["Sn", "2d", 0, 0.5, 0.5], ["Cl", "4i", 0.2507, 0, 0.7248], ["Cl", "8j", 0.2147, 0.3399, 0.7339]], "relaxed_in": "r²SCAN+rVV10", "before_relaxation": {"source": "a calculated one from the Alexandria database", "space_group": "C2/m", "cell": {"a": 6.565, "b": 12.398, "c": 6.517, "beta": 106.3}, "sites": [["Ca", "2a", 0, 0, 0], ["Sn", "2d", 0, 0.5, 0.5], ["Cl", "4i", 0.26, 0, 0.7331], ["Cl", "8j", 0.2215, 0.3595, 0.7272]]}}, "notes_on_the_results": {"notes": ["DFT reaches this structure both by itself and after a learned potential has taken the relaxation's first steps. No distortion of lower symmetry was looked for, except any that an order of spins or orbitals brings, so the crystal may be unstable against one.", "Through its 6 Cl, Ca shares edges with 2 Sn, and corners with 2 Sn. Through its 6 Cl, Sn shares edges with 2 Ca, and corners with 2 Ca.", "The strongest bonds, judged by their lengths, form layers, and the shortest contact between those is Cl–Cl at 3.68 Å.", "The CaCl₂ in the mixture lies 10 meV per atom below a measured form, which is in space group Pnnm (COD 1011280).", "No moments survive from a start with parallel spins.", "The band gap is indirect, from a point near k = (0.59, 0, −0.59) to Γ. The least direct gap lies at Γ. Here k is in the reciprocal axes of the conventional cell."]}, "run_times": {"relaxation_and_ground_state": ["The learned potential PET-MAD, first guess at the structure, which DFT may not use (8 atoms): 10 s on 4 vCPUs (AMD EPYC).", "r²SCAN+rVV10 single point, 3 runs (8 atoms): from 8 s (30 k-points) to 17 s (36 k-points, spin-polarised) on 4 vCPUs (Intel Xeon), summing to 40 s.", "r²SCAN+rVV10 relaxation, 3 runs (8 atoms): from 18 s (3×3×3 k-mesh, 6 steps) to 24 s (36 k-points, 7 steps) on 4 vCPUs (Intel Xeon), summing to 62 s.", "r²SCAN+rVV10 relaxation (8 atoms, 192 k-points, 2 steps): 12 s on 16 vCPUs (Intel Xeon).", "r²SCAN+rVV10 single point with band energies, 3 runs (8 atoms, 45 k-points): from 10 s (bands at 10 k-points) to 19 s (bands at 76 k-points) on 4 vCPUs (Intel Xeon), summing to 42 s.", "r²SCAN+rVV10+SOC single point with band energies (8 atoms, 30 k-points, bands at 10 k-points): 13 s on 16 vCPUs (Intel Xeon).", "Together these used 17 vCPU-minutes."]}}